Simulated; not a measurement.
{"property": "binding energies and charge levels of a defect pair", "host": "4H-SiC", "formula": "SiC", "space_group": "P6_3mc", "defect": "Al on a site of Si next to a vacancy of Si", "symbol": "Al_Si–v_Si", "method": "The defects' values and the gaps are calculated by DFT, and not measured. The main ones are the hybrid HSE06's, with r²SCAN's beside them where those were obtained. The program is the DFT code (and for some runs version 0.2.0), a plane-wave PAW code, at 420 eV, with one mean-value k-point in each supercell. In every functional the cell is held at r²SCAN's lattice, and the host's sites and the distances between them are r²SCAN's. At each charge r²SCAN relaxed many starts in the small cell (sites, bonds made or broken, spins and random moves), and the best of those in the main cell. HSE06 then relaxed the best few at the charges that might be stable, with further starts where a carrier might settle on one atom. In the main cell the lowest states' energies add r²SCAN's change from that k-point to a 2×2×2 mesh. Charged cells have Kumagai and Oba's correction (Phys. Rev. B 89, 195205), by our own code, with the static permittivity. Band edges are the perfect crystal's in the same functional, a hybrid's from a coarse mesh plus r²SCAN's change to a fine one, and they aren't shifted to the measured gap. As a check of the size, r²SCAN's lowest structures were relaxed again in the large cell. There is no spin–orbit coupling, dispersion term or vibrational energy. Each run's spin is collinear and fixed. Open shells with no net spin were tried only on dangling bonds in a covalent crystal, or where some moments had turned over by themselves. Holes on separate anions were mostly tried only with parallel spins, so their net spin is undecided.", "known_error": "Against 60 measured levels of pairs, most of them in Si and none a deep one in an oxide, this method's HSE06 missed by 0.09 eV on average and by at most 0.42, so close levels or spins may be in the wrong order, and 14 of the 60 came out metastable or at or beyond a band's edge. Against 18 measured binding energies HSE06 missed by 0.21 eV on average and by at most 0.74, nearly always binding too strongly. Other functionals' values weren't checked against measurements. Levels in wide-gap oxides and nitrides are probably less sure, since they move with the share of exact exchange. The large cell moved about 95% of r²SCAN's levels and bindings by 0.09 eV or less, though it tends to move a layered host's further. Searching 61 defects again, with three times the random moves, found a lower state in HSE06 for 5 of them, by 0.2 to 0.5 eV, and at 7 of 183 stable charges.", "definitions": "The two parts are nearest neighbours of their kinds of site, and an interstitial lies beside its partner or on an atom beside it. A binding energy is the separate parts' energy less the pair's, so it's positive where they attract. At a fixed charge the parts share it in the cheapest way that their counted states allow, which may leave a hole (h⁺) or an electron (e⁻) to the crystal. At a given Fermi level each has its own stable charge, and electrons come and go at that level. A neutral defect is the lowest of its neutral state and its charged ones with their carriers given to the crystal, at the band's edge or self-trapped. Each charge has the lowest sites, shape and spin that were found for it, so a level may join states on unlike sites. Levels are thermodynamic. Stable charges, structures and unlabelled values are HSE06's. A level at or just beyond an edge is of a localised state, and may lie inside the real gap, above all where HSE06's is too narrow. Another functional's values are for the same charges, from its own valence band, and may lie outside its own gap. They're left out where no such state was obtained in it, or its lowest isn't counted. A state isn't counted if a carrier has over 30% of its weight spread on the far half of the atoms, so shallow, hydrogen-like levels are missing, and such a donor or acceptor shows as charged across the gap. Nor is one in which the host breaks down at an extreme charge, by joining its anions with more holes than the parts bring or by further atoms leaving their sites, though most that have a milder charge's shape do count, as do most pairs with v_O at +2. Such states weren't searched in full. A state's energy is its cell's less the perfect cell's, with its electrons exchanged at the valence band's top and no reservoir for its atoms. Its nearest atoms are in Å from its middle. An atom's moment is the spin in its share of the cell, which can be a neighbour's dangling bond's. A small v is a vacancy.", "notes_with_values_in_HSE06_unless_they_name_another_method": ["Some of these results are doubtful; see the notes after them."], "band_gap_eV": {"HSE06": 3.14, "r2SCAN": 2.6}, "binding_energies": {"at_fixed_charge": [{"reaction": "Al_Si(0) + v_Si(0) → Al_Si–v_Si(0)", "binding_eV": {"HSE06": 0.35}}, {"reaction": "Al_Si(-1) + v_Si(0) → Al_Si–v_Si(-1)", "binding_eV": {"HSE06": -0.14, "r2SCAN": -0.15, "r2SCAN_in_the_large_cell": -0.13}}, {"reaction": "Al_Si(-1) + v_Si(-1) → Al_Si–v_Si(-2)", "binding_eV": {"HSE06": -0.54, "r2SCAN": -0.54, "r2SCAN_in_the_large_cell": -0.53}}, {"reaction": "Al_Si(-1) + v_Si(-2) → Al_Si–v_Si(-3)", "binding_eV": {"HSE06": -0.82, "r2SCAN": -0.83, "r2SCAN_in_the_large_cell": -0.82}}, {"reaction": "Al_Si(-1) + v_Si(-3) → Al_Si–v_Si(-4)", "binding_eV": {"HSE06": -1.16, "r2SCAN": -1.18, "r2SCAN_in_the_large_cell": -1.12}}], "by_fermi_level_in_HSE06": [{"fermi_level": "the valence band's top", "reaction": "Al_Si(0) + v_Si(0) → Al_Si–v_Si(0)", "doubt": "Undecided, since in HSE06 it would move by -0.7 eV with the rearranged states that aren't counted.", "binding_eV": {"HSE06": 0.35}}, {"fermi_level": "mid-gap", "reaction": "Al_Si(-1) + v_Si(-1) → Al_Si–v_Si(-1) + e⁻", "binding_eV": {"HSE06": -0.41}}, {"fermi_level": "the conduction band's bottom", "reaction": "Al_Si(-1) + v_Si(-4) → Al_Si–v_Si(-4) + e⁻", "binding_eV": {"HSE06": -1.18}}], "between_neutral_defects_in_HSE06": {"binding_eV": {"HSE06": 0.35}, "with_their_carriers_in_the_crystal": []}}, "stable_charges_in_HSE06": [0, -1, -2, -3, -4], "charge_transition_levels": [{"transition": "(0/-1)", "above_valence_band_eV": {"HSE06": 0.65, "r2SCAN": 0.37, "r2SCAN_in_the_large_cell": 0.33}, "below_conduction_band_in_HSE06_eV": 2.49}, {"transition": "(-1/-2)", "above_valence_band_eV": {"HSE06": 1.7, "r2SCAN": 1.3, "r2SCAN_in_the_large_cell": 1.3}, "below_conduction_band_in_HSE06_eV": 1.44}, {"transition": "(-2/-3)", "above_valence_band_eV": {"HSE06": 2.7, "r2SCAN": 2.32, "r2SCAN_in_the_large_cell": 2.32}, "below_conduction_band_in_HSE06_eV": 0.44}, {"transition": "(-3/-4)", "above_valence_band_eV": {"HSE06": 3.03, "r2SCAN": 2.69, "r2SCAN_in_the_large_cell": 2.65}, "below_conduction_band_in_HSE06_eV": 0.11}], "levels_at_or_just_beyond_an_edge_in_HSE06": [{"transition": "(+1/0)", "above_valence_band_eV": {"HSE06": -0.03, "r2SCAN": -0.24, "r2SCAN_in_the_large_cell": -0.23}, "below_conduction_band_in_HSE06_eV": 3.17}], "parts_alone": {"Al_Si": {"stable_charges_in_HSE06": [0, -1], "charge_transition_levels": [{"transition": "(0/-1)", "above_valence_band_eV": {"HSE06": 0.16}, "below_conduction_band_in_HSE06_eV": 2.98}]}, "v_Si": {"stable_charges_in_HSE06": [0, -1, -2, -3, -4], "charge_transition_levels": [{"transition": "(0/-1)", "above_valence_band_eV": {"HSE06": 1.3, "r2SCAN": 0.9, "r2SCAN_in_the_large_cell": 0.9}, "below_conduction_band_in_HSE06_eV": 1.84}, {"transition": "(-1/-2)", "above_valence_band_eV": {"HSE06": 2.42, "r2SCAN": 2.03, "r2SCAN_in_the_large_cell": 2.03}, "below_conduction_band_in_HSE06_eV": 0.72}, {"transition": "(-2/-3)", "above_valence_band_eV": {"HSE06": 2.69, "r2SCAN": 2.34, "r2SCAN_in_the_large_cell": 2.35}, "below_conduction_band_in_HSE06_eV": 0.45}, {"transition": "(-3/-4)", "above_valence_band_eV": {"HSE06": 3.11, "r2SCAN": 2.77, "r2SCAN_in_the_large_cell": 2.73}, "below_conduction_band_in_HSE06_eV": 0.03}], "levels_at_or_just_beyond_an_edge_in_HSE06": [{"transition": "(+1/0)", "above_valence_band_eV": {"HSE06": 0.0, "r2SCAN": -0.17}, "below_conduction_band_in_HSE06_eV": 3.14}]}}, "states": [{"method": "HSE06, with r²SCAN's change to the finer mesh in its energy", "charge": 1, "stable_for_fermi_levels_eV": null, "net_spin_μB": 0, "structure": "One Al lies on a 4-fold site of Si, with 4 C at 1.95 to 2.01 Å. A 4-fold site of Si is empty, 3.09 Å from the Al.", "energy_eV": {"HSE06": 744.78}, "of_which_Kumagai_Oba_correction_eV": -0.012}, {"method": "HSE06, with r²SCAN's change to the finer mesh in its energy", "charge": 0, "stable_for_fermi_levels_eV": [0.0, 0.65], "net_spin_μB": 1, "structure": "One Al lies on a 4-fold site of Si, with 4 C at 1.95 to 2.02 Å. A 4-fold site of Si is empty, 3.08 Å from the Al. Its largest moments, in μB, are 0.70 on C, 0.68 on C, -0.56 on C and -0.12 on C. With opposed moments it may be a broken-symmetry stand-in, in which case the true spin state and the gaps to other spins may differ.", "energy_eV": {"HSE06": 744.751}, "of_which_Kumagai_Oba_correction_eV": 0, "nearest_atoms": ["Al 0.80 -1.32 0.02", "C 2.37 -0.41 -0.69", "C 0.74 -1.35 1.98", "C -0.87 -0.72 -0.80", "C 0.72 -3.20 -0.69", "C -2.49 2.29 -0.72", "C 0.91 2.30 -0.73", "C -0.81 1.31 2.07"], "next_state_found": {"method": "HSE06, with r²SCAN's change to the finer mesh in its energy", "higher_by_eV": {"HSE06": 0.04}, "net_spin_μB": 1, "structure": "One Al lies on a 4-fold site of Si, with 4 C at 1.95 to 2.02 Å. A 4-fold site of Si is empty, 3.10 Å from the Al. Its largest moments, in μB, are 0.68 on C, 0.67 on C and -0.57 on C. With opposed moments it may be a broken-symmetry stand-in, in which case the true spin state and the gaps to other spins may differ."}}, {"method": "HSE06, with r²SCAN's change to the finer mesh in its energy", "charge": -1, "stable_for_fermi_levels_eV": [0.65, 1.7], "net_spin_μB": 2, "structure": "One Al lies on a 4-fold site of Si, with 4 C at 1.95 to 2.01 Å. A 4-fold site of Si is empty, 3.05 Å from the Al. Its largest moments, in μB, are 0.73 on C, 0.71 on C, 0.71 on C and -0.58 on C. With opposed moments it may be a broken-symmetry stand-in, in which case the true spin state and the gaps to other spins may differ.", "energy_eV": {"HSE06": 745.405}, "of_which_Kumagai_Oba_correction_eV": 0.313, "nearest_atoms": ["Al 0.00 0.90 1.23", "C 0.00 -0.99 0.78", "C -1.63 1.82 0.63", "C 1.63 1.82 0.63", "C 0.00 0.88 3.24", "C 1.70 -1.88 -1.91", "C -1.71 -1.89 -1.91", "C 0.00 1.09 -1.92"], "next_state_found": {"method": "HSE06, with r²SCAN's change to the finer mesh in its energy", "higher_by_eV": {"HSE06": 0.03}, "net_spin_μB": 0, "structure": "One Al lies on a 4-fold site of Si, with 4 C at 1.93 to 1.99 Å. A 4-fold site of Si is empty, 3.07 Å from the Al. Its largest moments, in μB, are -0.70 on C, 0.70 on C, -0.69 on C and 0.69 on C. With opposed moments it may be a broken-symmetry stand-in, in which case the true spin state and the gaps to other spins may differ."}}, {"method": "HSE06, with r²SCAN's change to the finer mesh in its energy", "charge": -2, "stable_for_fermi_levels_eV": [1.7, 2.7], "net_spin_μB": 3, "structure": "One Al lies on a 4-fold site of Si, with 4 C at 1.93 to 2.02 Å. A 4-fold site of Si is empty, 3.04 Å from the Al. Its largest moments, in μB, are 0.67 on C, 0.61 on C, 0.56 on C and 0.55 on C.", "energy_eV": {"HSE06": 747.103}, "of_which_Kumagai_Oba_correction_eV": 0.955, "nearest_atoms": ["Al 0.00 0.89 1.24", "C 0.00 -0.98 0.79", "C -1.63 1.82 0.62", "C 1.63 1.83 0.63", "C 0.00 0.89 3.25", "C 1.66 -1.85 -1.91", "C -1.66 -1.85 -1.91", "C 0.00 1.06 -1.91"], "next_state_found": {"method": "HSE06, with r²SCAN's change to the finer mesh in its energy", "higher_by_eV": {"HSE06": 0.03}, "net_spin_μB": 3, "structure": "One Al lies on a 4-fold site of Si, with 4 C at 1.93 to 1.99 Å. A 4-fold site of Si is empty, 3.05 Å from the Al. Its largest moments, in μB, are 0.66 on C, 0.60 on C, 0.60 on C and 0.52 on C."}}, {"method": "HSE06, with r²SCAN's change to the finer mesh in its energy", "charge": -3, "stable_for_fermi_levels_eV": [2.7, 3.03], "net_spin_μB": 2, "structure": "One Al lies on a 4-fold site of Si, with 4 C at 1.93 to 1.99 Å. A 4-fold site of Si is empty, 3.05 Å from the Al. Its largest moments, in μB, are 0.69 on C, 0.67 on C and 0.14 on C.", "energy_eV": {"HSE06": 749.804}, "of_which_Kumagai_Oba_correction_eV": 1.89, "nearest_atoms": ["Al 0.00 -0.87 -1.25", "C 0.00 -1.09 0.66", "C 0.00 0.97 -1.94", "C -1.61 -1.83 -1.93", "C 1.61 -1.83 -1.93", "C 0.02 0.86 3.30", "C -1.66 1.84 0.55", "C 1.71 1.86 0.55"], "next_state_found": {"method": "HSE06, with r²SCAN's change to the finer mesh in its energy", "higher_by_eV": {"HSE06": 0.02}, "net_spin_μB": 2, "structure": "One Al lies on a 4-fold site of Si, with 4 C at 1.92 to 2.02 Å. A 4-fold site of Si is empty, 3.05 Å from the Al. Its largest moments, in μB, are 0.70 on C, 0.67 on C and 0.14 on C."}}, {"method": "HSE06, with r²SCAN's change to the finer mesh in its energy", "charge": -4, "stable_for_fermi_levels_eV": [3.03, 3.14], "net_spin_μB": 1, "structure": "One Al lies on a 4-fold site of Si, with 4 C at 1.92 to 2.02 Å. A 4-fold site of Si is empty, 3.03 Å from the Al. Its largest moments, in μB, are 0.70 on C.", "energy_eV": {"HSE06": 752.832}, "of_which_Kumagai_Oba_correction_eV": 3.158, "nearest_atoms": ["Al 0.74 1.32 0.01", "C 0.96 -0.43 -0.74", "C -0.83 2.28 -0.67", "C 0.79 1.35 1.99", "C 2.40 2.27 -0.65", "C -0.73 -3.27 -0.71", "C -0.73 -1.31 2.07", "C -2.44 -0.33 -0.71"], "next_state_found": {"method": "HSE06, with r²SCAN's change to the finer mesh in its energy", "higher_by_eV": {"HSE06": 0.04}, "net_spin_μB": 1, "structure": "One Al lies on a 4-fold site of Si, with 4 C at 1.92 to 2.03 Å. A 4-fold site of Si is empty, 3.05 Å from the Al. Its largest moments, in μB, are 0.69 on C."}}, {"method": "HSE06, with r²SCAN's change to the finer mesh in its energy", "charge": -5, "stable_for_fermi_levels_eV": null, "net_spin_μB": 0, "structure": "One Al lies on a 4-fold site of Si, with 4 C at 1.87 to 2.03 Å. A 4-fold site of Si is empty, 3.02 Å from the Al.", "energy_eV": {"HSE06": 756.579}, "of_which_Kumagai_Oba_correction_eV": 4.795}], "search": {"charges_tried": [-5, -4, -3, -2, -1, 0, 1, 2, 3], "r2SCAN_relaxations_in_the_small_cell": 503, "r2SCAN_relaxations_in_the_main_cell": 87, "HSE06_relaxations": 26}, "host_crystal": {"lattice": "relaxed in r²SCAN", "primitive_cell_Å": ["3.0775 0.0000 0.0000", "-1.5388 2.6652 0.0000", "0.0000 0.0000 10.0765"], "atoms_Å": ["Si 0.0000 0.0000 10.0762", "Si 0.0000 0.0000 5.0380", "Si 0.0000 1.7768 2.5194", "Si 1.5388 0.8884 7.5577", "C 0.0000 0.0000 1.8885", "C 0.0000 0.0000 6.9268", "C 0.0000 1.7768 4.4143", "C 1.5388 0.8884 9.4526"], "static_permittivity_in_r2SCAN_xx_yy_zz": [9.7, 9.7, 10.4], "supercells": {"small": {"atoms": 96, "nearest_image_Å": 10.7}, "main": {"atoms": 160, "nearest_image_Å": 12.3, "matrix": [[0, 4, 0], [2, -1, -1], [-5, -2, 0]], "k_point": [0.188, 0.145, 0.25]}, "large": {"atoms": 320, "nearest_image_Å": 15.9}}}, "notes_on_the_results": {"notes_with_values_in_HSE06_unless_they_name_another_method": ["Al_Si–v_Si(+1) is metastable: in r²SCAN the same atoms are 4.30 eV lower as another defect, which isn't counted and wasn't itself searched. There: One C lies 0.48 Å from a 4-fold site of Si, with 3 C at 1.53 to 1.54 Å. One Al lies on a 4-fold site of Si, with 3 C at 1.94 to 1.95 Å. A 4-fold site of C is empty, 2.36 Å from the C and 1.94 Å from the Al. Those two atoms are 3.54 Å apart.", "Al_Si–v_Si(0) is metastable: in r²SCAN the same atoms are 2.72 eV lower as another defect, which isn't counted and wasn't itself searched. There: One C lies 0.45 Å from a 4-fold site of Si, with 3 C at 1.58 Å. One Al lies on a 4-fold site of Si, with 3 C at 1.95 to 1.97 Å. A 4-fold site of C is empty, 2.33 Å from the C and 1.87 Å from the Al. Those two atoms are 3.47 Å apart. Its largest moments, in μB, are 0.60 on C.", "Al_Si–v_Si(-1) is metastable: in r²SCAN the same atoms are 0.75 eV lower as another defect, which isn't counted and wasn't itself searched. There: One C lies 0.47 Å from a 4-fold site of Si, with 3 C at 1.60 Å. One Al lies on a 4-fold site of Si, with 3 C at 1.96 to 1.97 Å. A 4-fold site of C is empty, 2.37 Å from the C and 1.84 Å from the Al. Those two atoms are 3.46 Å apart.", "Al_Si–v_Si(-1) has another spin within 0.1 eV, so its spin is undecided.", "Al_Si–v_Si(-3) has another spin within 0.1 eV, so its spin is undecided.", "Al_Si–v_Si(-4) has a charge correction of 3.2 eV, so its energy is less sure.", "In r²SCAN, at some Fermi levels, the atoms of Al_Si–v_Si are lower as another defect of charge +1, which isn't counted. There: One C lies 0.48 Å from a 4-fold site of Si, with 3 C at 1.53 to 1.54 Å. One Al lies on a 4-fold site of Si, with 3 C at 1.94 to 1.95 Å. A 4-fold site of C is empty, 2.36 Å from the C and 1.94 Å from the Al. Those two atoms are 3.54 Å apart.", "v_Si(+1) is metastable: in r²SCAN the same atoms are 1.97 eV lower as another defect, which isn't counted and wasn't itself searched. There: One C lies 0.46 Å from a 4-fold site of Si, with 3 C at 1.57 to 1.58 Å. A 4-fold site of C is empty, 2.35 Å from the C. Its largest moments, in μB, are 0.59 on C.", "v_Si(0) has another spin within 0.1 eV, so its spin is undecided.", "v_Si(-4) has a charge correction of 3.2 eV, so its energy is less sure.", "In r²SCAN, at some Fermi levels, the atoms of v_Si are lower as another defect of charge +2, which isn't counted. There: One C lies 0.48 Å from a 4-fold site of Si, with 3 C at 1.53 to 1.54 Å. A 4-fold site of C is empty, 2.36 Å from the C.", "v_Si(+3) has a state in which atoms of the host have joined or left their sites to take the further holes, which isn't counted. It would lie under the less positive charges for a Fermi level below 0.23 eV."]}, "run_times": ["search of many r²SCAN relaxations, four at a time, in the small cell, 14 runs (95 to 96 atoms): 518 to 1,639 s each on 16 vCPUs (AMD EPYC).", "r²SCAN relaxation, in the main cell, 88 runs: 28 to 269 s each on 8 vCPUs (AMD EPYC).", "HSE06 band edges, in the primitive cell (8 atoms): 8 s on 32 vCPUs (AMD EPYC).", "r²SCAN band edges, in the primitive cell, 2 runs (8 atoms): 6 to 10 s each on 32 vCPUs (AMD EPYC).", "HSE06 relaxation, in the main cell, 27 runs: 5 to 13 s each on one H100.", "r²SCAN single point, in the main cell on 2×2×2 k-points, 41 runs: 35 to 111 s each on 16 vCPUs (AMD EPYC).", "r²SCAN single point, in the main cell, 20 runs: 23 to 53 s each on 8 vCPUs (AMD EPYC).", "r²SCAN relaxation, in the large cell: 31 s on 32 vCPUs (AMD EPYC).", "r²SCAN relaxation, in the large cell, 6 runs: 4 to 7 s each on one H100."]}